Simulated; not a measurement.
{"formula": "Sc8CTe4S3", "space_group": "R-3m", "property": "electric field gradients and quadrupole couplings", "method": {"name": "r²SCAN", "program": "dft", "known_error": "In our tests on 74 crystals, 83 quadrupole couplings of various elements lay typically 10% from the measured ones, and within 25% four times in five, though small ones can be far off."}, "notes": ["The gradients are for atoms at rest. Vzz is the tensor's principal value of largest size. A coupling is the size of eQVzz/h, for the isotope's tabulated quadrupole moment Q (Stone, IAEA, INDC(NDS)-0833, 2021). A site's number counts its element's sites in the structure's order.", "Spin–orbit coupling is left out, which can move the gradients at and beside Te. In our tests it moved some heavy elements' by next to nothing, and Bi's in Bi₂Se₃ by over half."], "caution": "Some of these results are doubtful; see the notes after them.", "structure": {"cell": {"a": 7.621, "c": 19.697}, "sites": [["Sc", "6c", 0, 0, 0.2663], ["Sc", "18h", 0.1507, 0.8493, 0.0637], ["C", "3a", 0, 0, 0], ["Te", "3b", 0, 0, 0.5], ["Te", "9d", 0.5, 0, 0.5], ["S", "9e", 0.5, 0, 0]], "relaxed_in": "r²SCAN", "starting_structure": "a calculated one from the Alexandria database"}, "values": {"sites": {"Sc1": {"Vzz_1e21_V_per_m2": 0.61, "asymmetry": 0.0, "Vzz_axis": "along c", "isotope": "45Sc", "quadrupole_coupling_size_MHz": 3.24, "highest_NQR_line_MHz": 0.695}, "Sc2": {"Vzz_1e21_V_per_m2": -2.18, "asymmetry": 0.06, "Vzz_axis": "towards a neighbouring C", "isotope": "45Sc", "quadrupole_coupling_size_MHz": 11.6, "highest_NQR_line_MHz": 2.49}, "C": {"Vzz_1e21_V_per_m2": -0.01}, "Te1": {"Vzz_1e21_V_per_m2": 7.67, "asymmetry": 0.0}, "Te2": {"Vzz_1e21_V_per_m2": 9.75, "asymmetry": 0.64}, "S": {"Vzz_1e21_V_per_m2": -1.61, "asymmetry": 0.88, "isotope": "33S", "quadrupole_coupling_size_MHz": 2.7, "highest_NQR_line_MHz": 1.51}}}, "ground_state": {"method": "r²SCAN", "program": "dft", "energy_above_hull_meV_per_atom": 50, "magnetic_order": "none"}, "notes_on_the_results": {"notes": ["At C, Te1, Te2 and S, a coarser mesh of k-points may change the gradient by up to a quarter, or by 0.04 × 10²¹ V/m² where it is small.", "At C the asymmetry comes out as 0.00. Only Vzz is given as a value, and it shows only that the gradient is near zero, since in a metal so small a one may be mostly the k-mesh's noise.", "Where the asymmetry is near 1, Vzz's sign and axis say little."]}, "run_times": {"this_property": ["r²SCAN single point with electric field gradients, 2 runs (16 atoms): 11 s (320 k-points) and 18 s (9×9×9 k-mesh) on 16 vCPUs (AMD EPYC)."]}}